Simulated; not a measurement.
{"formula": "AuTa2S6", "space_group": "C2/m", "property": "orbital make-up of the electronic states", "method": {"name": "r²SCAN+rVV10, with Löwdin's projections of the states", "program": "our DFT code", "known_error": "In our tests on 61 crystals, our DFT code and VASP agreed within 0.05 eV on a centre and 1 point on a share nine times in ten, but another choice of orbitals often changes a share by 10 to 60% of itself, and typically moves a centre by 0.1 eV, or by 0.3 for an early metal's d and 0.7 for a metal's p."}, "notes": ["Our DFT code projects the states on free atoms' orbitals, made orthogonal by Löwdin's method, and our own script averages over energy, so counts and shares are approximate.", "A shell's centre is the mean energy of the middle 80% of its filled states, over all its element's atoms, and its marks are the means around their 10% and 90% points. Its count includes its share of the bonds, so a formally empty shell has one too.", "Energies are from the Fermi level, and states are counted down to −12 eV, or −17 for Ta 5d and S 3p. A shell may have gaps between its marks, so its centre is a mean and needn't be a level. Weight in a distant band can pull a mark far out, and the centre too.", "Densities of states are of both spins, and are converged to about 5%, except beside narrow peaks and in dips. Those at the Fermi level are averaged over about 0.1 eV, so beside a steep edge they take in its tail.", "The rest of the states lies in shells that aren't named, such as most elements' outer s, or in no orbital, as between the atoms. Most metals' empty p shells aren't projected on, so their neighbours' counts and shares take in part of that weight.", "These states are calculated without spin–orbit coupling, which would split Au 5d and Ta 5d."], "values": {"filled_shells": {"Au 5d": {"electrons_per_atom": 9.1, "centre_eV": -5.77, "lower_mark_eV": -7.2, "upper_mark_eV": -3.4}, "Ta 5d": {"electrons_per_atom": 3.7, "centre_eV": null, "lower_mark_eV": null, "upper_mark_eV": -1.5}, "S 3p": {"electrons_per_atom": 4.4, "centre_eV": -3.89, "lower_mark_eV": -6.7, "upper_mark_eV": -1.8}}, "states_at_the_fermi_level_per_eV_per_atom": 0.24, "mean_states_per_eV_per_atom_in_ranges_from_the_fermi_level": {"−1.5 to 0 eV": 0.18, "−0.3 to 0 eV": 0.23, "0 to 0.3 eV": 0.32, "0 to 1.5 eV": 0.36}, "shares_at_the_fermi_level_percent": {"S 3p": 46, "Ta 5d": 33, "Au 5d": 13, "the rest": 8}, "states_at_the_fermi_level_per_eV_per_atom_of_its_element": {"Au 5d": 0.28, "Ta 5d": 0.35, "S 3p": 0.17}}, "structure": {"cell": {"a": 11.989, "b": 3.288, "c": 10.054, "beta": 115.42}, "sites": [["Au", "2a", 0, 0, 0], ["Ta", "4i", 0.3135, 0, 0.7036], ["S", "4i", 0.016, 0, 0.246], ["S", "4i", 0.2215, 0, 0.1329], ["S", "4i", 0.34, 0, 0.4585]], "relaxed_in": "r²SCAN+rVV10", "starting_structure": "a calculated one from the Alexandria database"}, "ground_state": {"method": "r²SCAN+rVV10", "program": "our DFT code", "energy_above_hull_meV_per_atom": 20, "magnetic_order": "none"}, "notes_on_the_results": {"notes": ["Part of Ta 5d lies far down, among the s bands, which pull its lower mark down to −11.5 eV, and can pull its centre too, which comes out at −4.56 eV, so neither is given as a value.", "Within 1.5 eV of the Fermi level the density of states, per eV and atom and averaged over about 0.1 eV, is highest (0.49) at +1.05 eV. Within 1.5 eV of the Fermi level it is lowest (0.067) at −0.75 eV."]}, "run_times": {"this_property": ["Our DFT code, r²SCAN+rVV10 single point with density of states (9 atoms, 11×11×11 k-mesh, 21×21×21 k-mesh for the density of states): 1.8 min on 16 vCPUs (AMD EPYC)."]}}